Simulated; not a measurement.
{"formula": "BiCuOSe", "space_group": "P4/nmm", "property": "the band gap in LAK, TASK, mTASK or HLE17, semilocal stand-ins for a hybrid", "method": {"name": "a meta-GGA made for gaps, starting from the crystal as relaxed in r²SCAN", "program": "VASP 6.6.1", "settings": {"functional": "HLE17"}, "run_in": "HLE17", "in_general": "Each meta-GGA is self-consistent on the ground state's structure and magnetic order, without spin–orbit coupling. In our tests against measured gaps, mean errors for s–p semiconductors and wide-gap insulators were: TASK +0.1 and −0.5 eV, mTASK +0.4 and +0.5, LAK −0.2 and −2.4, HLE17 −0.3 and −1.7, and r²SCAN −0.6 and −2.5. All were low for oxides with empty d shells, and TASK averaged −0.7 in oxides and fluorides. VASP gives the levels, and our own scripts find the band edges. Any check in GPAW calls Libxc through a wrapper of our own for LAK and HLE17, and makes some of its PAW files afresh.", "caveats": ["HLE17's authors scaled its exchange and correlation empirically, partly to match semiconductors' measured band gaps, and this crystal may have been among those used."]}, "structure": {"origin_choice": 2, "cell": {"a": 3.916, "c": 9.035}, "sites": [["Bi", "2c", 0.25, 0.25, 0.3612], ["Cu", "2a", 0.75, 0.25, 0], ["O", "2b", 0.75, 0.25, 0.5], ["Se", "2c", 0.25, 0.25, 0.8276]], "relaxed_in": "r²SCAN", "starting_structure": "a calculated one from the Materials Project"}, "values": {"band_gap_in_HLE17_in_eV": 0.82, "excess_of_the_least_direct_gap_over_the_band_gap_in_HLE17_in_eV": 0.09}, "notes_on_the_results": {"notes": ["Band gap in HLE17, by VASP, on the structure that r²SCAN gave: 0.82 eV, indirect, from a point near k = (0.26, 0, 0.5) to Γ. The least direct gap is 0.91 eV, at a point near k = (0, 0, 0.42). Here k is in the reciprocal axes of the conventional cell.", "Band gap in r²SCAN itself, by our DFT code in the ground state: 0.56 eV, indirect, from a point near k = (0.19, 0.17, 0.01) to Z."]}, "run_times": {"this_calculation": ["VASP, HLE17 ground state and band-edge search (8 atoms, 128 k-points): 6.0 min on 16 vCPUs (AMD EPYC)."]}}